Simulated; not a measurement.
{"material": "amorphous Sn₆₅In₂₆Al₉ oxide", "nominal_atomic_percent": {"Al": 3.19, "In": 9.2, "O": 64.6, "Sn": 23.01}, "how_its_cells_were_made": "The learned potential PET-MAD-S 1.6 cooled 6 melts of about 99 atoms (starting temperature 3400 to 3800 K) at 74 to 250 K/ps, with its pressure corrected to DFT's, to 45% of their starting temperature, and then to 300 K in a few ps. VASP, in r²SCAN+rVV10 without spin, then relaxed each glass's atoms and volume at 0 K. Springs kept the hot anions from pairing. So fast a quench leaves more disorder than a real glass has, and the composition may really crystallise or unmix.", "cell": "Number 5 of 6. One cell's values scatter about the glass's.", "atoms_in_the_cell": {"Al": 3, "In": 9, "O": 64, "Sn": 23}, "structure": {"method": "A learned potential's quench, last relaxed in r²SCAN+rVV10 by our DFT code.", "cubic_cell_side_angstrom": 10.766, "positions_angstrom": {"Al": [[4.36, 10.66, 2.34], [0.68, 8.82, 5.03], [9.71, 2.86, 7.85]], "In": [[2.09, 5.12, 2.18], [6.86, 0.24, 4.42], [3.09, 5.28, 6.13], [3.45, 6.5, 10.27], [7.49, 6.65, 10.08], [6.06, 5.16, 4.63], [5.54, 4.54, 8.15], [3.46, 0.22, 6.11], [5.13, 7.97, 7.71]], "O": [[1.06, 6.05, 6.18], [9.54, 7.56, 9.38], [10.0, 7.66, 4.51], [5.21, 3.41, 3.64], [4.02, 8.87, 9.7], [3.85, 9.06, 6.41], [3.21, 4.6, 0.49], [3.39, 0.66, 3.87], [9.31, 0.97, 6.17], [8.47, 3.14, 1.05], [9.08, 6.2, 0.69], [7.1, 4.58, 9.49], [9.96, 4.48, 3.83], [3.91, 9.01, 2.97], [9.5, 6.22, 7.28], [6.62, 1.05, 9.4], [1.29, 6.41, 9.74], [9.77, 9.12, 0.91], [2.62, 4.54, 4.13], [8.01, 2.07, 3.88], [8.08, 0.46, 0.73], [6.05, 9.81, 8.11], [10.64, 8.77, 6.81], [0.64, 10.42, 9.3], [1.38, 10.4, 5.75], [7.06, 7.16, 8.08], [5.58, 6.59, 0.2], [1.97, 2.31, 10.07], [7.34, 7.65, 2.41], [6.01, 8.96, 4.44], [4.22, 6.18, 8.43], [5.57, 9.59, 1.33], [0.16, 1.13, 1.03], [3.28, 7.01, 1.54], [4.93, 6.51, 3.51], [10.35, 4.1, 9.06], [5.84, 2.88, 0.64], [0.74, 9.73, 3.28], [8.36, 9.92, 3.45], [4.21, 0.69, 10.66], [0.7, 2.05, 3.98], [7.94, 2.55, 7.9], [9.53, 1.9, 9.68], [2.13, 4.39, 7.79], [2.9, 0.47, 8.19], [2.76, 2.46, 2.08], [8.98, 10.3, 8.43], [4.29, 3.04, 8.97], [0.27, 4.22, 1.37], [7.96, 9.18, 6.17], [5.06, 4.18, 6.22], [7.83, 6.23, 5.08], [2.11, 7.83, 4.39], [9.82, 3.79, 6.27], [7.29, 8.82, 10.44], [0.51, 1.94, 7.63], [0.71, 6.8, 2.02], [5.98, 0.93, 6.11], [7.28, 4.68, 2.82], [5.79, 0.93, 2.73], [3.08, 2.28, 6.05], [4.69, 6.66, 5.99], [2.68, 10.53, 1.49], [1.56, 8.7, 0.29]], "Sn": [[3.85, 2.73, 0.19], [7.92, 8.15, 4.41], [9.73, 10.73, 10.43], [1.98, 8.43, 2.32], [7.35, 0.55, 7.51], [7.85, 9.43, 1.55], [0.19, 2.89, 10.71], [2.51, 2.45, 8.05], [6.72, 2.75, 2.44], [1.37, 0.79, 2.63], [2.55, 10.27, 10.06], [7.51, 2.69, 10.05], [3.42, 2.71, 4.07], [9.89, 5.78, 5.36], [9.74, 2.45, 4.79], [10.71, 7.42, 0.2], [4.17, 8.06, 4.71], [8.82, 8.17, 7.64], [0.1, 10.74, 7.26], [0.51, 5.62, 8.11], [5.31, 7.54, 1.88], [9.13, 4.8, 2.03], [5.73, 10.11, 10.06]]}}, "density": {"method": "The volume that VASP's r²SCAN+rVV10 gave after the learned potential's quench.", "known_error": "It was 4% from the measured density (root mean square) in 45 oxide glasses and dense films.", "g_per_cm3": 6.48}, "thermal_conductivity": {"method": "Calculated by the harmonic theory of Allen and Feldman, in r²SCAN+rVV10 without spin, by our plane-wave PAW DFT code. That relaxed the cell's atoms again at its volume, to 0.003 eV/Å, and found its force constants by perturbation theory, at 500 eV and Γ. They were interpolated to 4×4×4 wavevectors, with the long-ranged forces of the Born charges. A mode's diffusivity sums its couplings to the others by the heat flux, and we gave that sum's delta function a Gaussian's standard deviation of 1.1 meV, which is four spacings of the lower half of the modes. The modes have Bose–Einstein statistics, and the structure is frozen at every temperature. Anharmonicity, the long free paths of sound waves, any electrons' heat and a film's interfaces are left out.", "known_error": "It usually reads low, and it failed its check on films. For about 55 bulk oxide glasses at room temperature, it gave a median 0.8 of the measured value, and 0.65 to 1.1 for eight in ten. About a quarter of those were measured as diffusivities, which we multiplied by our own heat capacities. For 19 oxide and nitride films the median was 0.8 too, but that range was 0.5 to 1.6, and it predicted the changes between one laboratory's films no better than assuming none. In–Zn and In–Ga–Zn oxides read 0.45 to 0.75, and no oxide of Hf or Zr could be checked. Other temperatures are nearly unchecked, and the cold values can be much lower still, as Si₃N₄'s was at 100 K.", "at_300_k_w_per_m_k": 0.812, "along_x_y_and_z_at_300_k_w_per_m_k": [0.774, 0.776, 0.885], "by_temperature_w_per_m_k": {"100 K": 0.421, "150 K": 0.569, "200 K": 0.677, "250 K": 0.756, "300 K": 0.812, "400 K": 0.882, "500 K": 0.92, "600 K": 0.943}}, "dielectric_response": {"method": "Perturbation theory in r²SCAN+rVV10 by our DFT code, on a shifted 2×2×2 mesh, with the ions' part from the harmonic modes at Γ. One soft mode can dominate that part in a cell.", "known_error": "These weren't themselves checked against measurements. In 356 oxide cells both constants were a median 2% above those of a method in VASP, whose static constant erred by about 25% against measured oxides. That one was 1.6 to 1.8 times too high for five of nine films with much La or Zr, and only 0.4 to 0.6 of the four highest measured constants, those of Nb₂O₅, SrTa₂O₆, LaLuO₃ and a bismuth borate.", "electronic_dielectric_constant": 4.24, "static_dielectric_constant": 15.3, "mean_born_charges_e": {"Al": 3.09, "In": 3.36, "O": -2.08, "Sn": 4.08}}, "notes_on_the_results": {"remarks": ["1 of the 6 melts showed Bragg peaks at first, and ended amorphous only when cooled again, faster."]}, "run_times": ["r²SCAN+rVV10 relaxation, perturbation theory with a field and Allen–Feldman sums in our DFT code (99 atoms): 644 s on 16 vCPUs (AMD EPYC)."]}